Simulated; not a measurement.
{"formula": "CrTe2", "space_group": "P-3m1", "property": "relaxed structure and ground state", "method": {"name": "rev-vdW-DF2", "program": "VASP 6.6.1", "in_general": "The crystal is relaxed with density functional theory in VASP, a plane-wave PAW code, using rev-vdW-DF2, a nonlocal van der Waals functional, with spin. DFT starts from a learned potential's guess (PET-MAD or PET-OMat) where that lies near the starting structure, and from the starting structure too where the guess goes far. A few collinear magnetic orders are tried wherever a moment survives, and the relaxation keeps the starting symmetry unless such an order lowers it. All this is at 0 K, for perfectly ordered crystals, without zero-point energy, spin–orbit coupling or a Hubbard U. VASP gives the energies, forces and stresses, and our own optimiser moves the atoms and the cell, with the stress corrected for the finite cutoff.", "caveats": ["This functional's exchange is a GGA's, which makes a magnetic insulator's gap far too narrow, or closes it. In our test rev-vdW-DF2 gave NiCl₂ 1.0 eV, where HSE06 gave 4.2.", "The ground state's runs didn't search the filling of the open d or f shell, so a state of lower energy, perhaps with a gap, may have been missed."]}, "notes": ["This functional's exchange is a GGA's, which makes a magnetic insulator's gap far too narrow, or closes it. In our test rev-vdW-DF2 gave NiCl₂ 1.0 eV, where HSE06 gave 4.2."], "structure": {"cell": {"a": 3.803, "c": 6.069}, "sites": [["Cr", "1a", 0, 0, 0], ["Te", "2d", "1/3", "2/3", 0.2554]], "relaxed_in": "rev-vdW-DF2", "starting_structure": "a calculated one from the Materials Project", "before_relaxation": {"space_group": "P-3m1", "cell": {"a": 3.863, "c": 6.2}, "sites": [["Cr", "1a", 0, 0, 0], ["Te", "2d", "1/3", "2/3", 0.2479]]}}, "values": {"volume_Å3_per_atom": 25.34, "density_g_per_cm3": 6.71, "formation_energy_eV_per_atom": -0.169, "band_gap_eV": 0.0, "magnetic_order": "ferromagnetic", "net_spin_moment_μB_per_formula_unit": 2.44, "largest_atomic_spin_moment_μB": 2.67}, "notes_on_the_results": {"notes": ["Relaxed CrTe₂: space group P-3m1, 3 atoms in the primitive cell, 25.34 Å³ per atom, 6.71 g/cm³", "Neighbours: Cr has 6 Te at 2.69 Å [CrTe₆ octahedron]. Te has 3 Cr at 2.69 Å. The shortest Cr–Cr distance is 3.80 Å.", "The strongest bonds, judged by their lengths, form layers, and the shortest contact between those is Te–Te at 3.69 Å.", "Formation energy: −0.169 eV per atom, from antiferromagnetic bcc Cr (space group Im-3m) and trigonal Te (space group P3_121).", "Magnetism: ferromagnetic, with a net moment of 2.44 μB per formula unit (μ₀M = 0.375 T). The moments within atomic spheres, whose radii are about 0.4 of each atom's shortest bond and so grow with it, are Cr 2.67, Te −0.14 μB.", "This is the lowest state found from eight collinear starts. On the structure relaxed from parallel spins, rougher runs with fewer k-points give the states these energies in meV per Cr, by the share of Cr–Cr pairs that are opposed: parallel, 0; none at 3.79 Å, half at 6.10 Å and none at 6.56 Å, +9.4; none at 3.79 Å, all at 6.10 Å and none at 6.56 Å, +21; 2/3 at 3.79 Å, none at 6.10 Å and 1/3 at 6.56 Å, +64. With each relaxed and with the full k-points, the best other state lies 6.1 meV per Cr higher. The list leaves out further states, from +67 up.", "Band gap (rev-vdW-DF2): none, so it is a metal. The density of states at the Fermi level, averaged over about 0.1 eV, is 0.51 per eV per atom. Its spin polarisation is 47%, in favour of the majority spin."]}, "run_times": {"this_calculation": ["VASP, rev-vdW-DF2 single point, 11 runs (light settings): from 26 s (3 atoms, 450 k-points) to 4.4 min (12 atoms, 144 k-points, spin-polarised) on 16 vCPUs, summing to 19 min.", "The learned potential PET-OMat, finite-difference Hessian to precondition DFT's relaxation, 7 runs: from 9 s (3 atoms) to 10 s (6 atoms) on 4 vCPUs (AMD EPYC), summing to 67 s.", "VASP, rev-vdW-DF2 relaxation, 7 runs (spin-polarised): from 3.2 min (3 atoms, 288 k-points, 5 steps) to 24 min (12 atoms, 441 k-points, 4 steps) on 16 vCPUs (AMD EPYC), summing to 71 min.", "VASP, rev-vdW-DF2 single point with band energies (3 atoms, 1,764 k-points, bands at 190 k-points, spin-polarised): 2.6 min on 16 vCPUs (Intel Xeon).", "Together these used 25 vCPU-hours."]}}